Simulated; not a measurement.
{"formula": "CrPd4Au", "space_group": "Pmmm", "property": "magnetic ground state among collinear orders", "method": {"name": "r²SCAN", "program": "dft", "known_error": "On metals of V to Ni other than oxides and halides in our tests, it told rightly whether a magnet has a net moment or is an antiferromagnet in 82 of 96, made strong magnets' net moments 14% too large on average, and gave moments to 13 of 22 that have no magnetic order. Its competing phases and elements may have used any of our builds. Put on one zero, their energies agreed within 0.13 meV per atom in nine of ten, but about one magnetic run in fifty ended in another state."}, "notes": ["The moments are spins alone, and a site's is that within a sphere whose radius is about 0.4 of its atom's shortest bond.", "A label such as Pd1 counts that element's sites, in the structure's order.", "The values with spin–orbit coupling rest on a further run, with no atom moved and the spins started along c. All the others leave it out.", "r²SCAN puts the magnetic metals Cr, Fe and Co too low in energy beside many of their compounds, so one that has been made can seem unstable, most of all where that element is among its competing phases.", "Plain r²SCAN's moments in the antiferromagnetic metals that we tested were about right where the measured ones are large, but 1 to 2 μB too high where those are about 2 μB or less. Plain r²SCAN also gives moments, small or large, to many metals that have no magnetic order."], "caution": "Some of these results are doubtful; see the notes after them.", "values": {"magnetic_order": "antiferromagnetic", "kind_of_order_is_decided_in_this_method": true, "net_moment_μB_per_formula_unit": 0.0, "site_moments_μB": {"Cr": [3.29, -3.29], "Pd1": [0.12, -0.12]}, "with_spin_orbit": {"sizes_of_spin_moments_μB": {"Cr": 3.29}}, "without_it_on_the_same_k_points": {"sizes_of_spin_moments_μB": {"Cr": 3.29}}, "list_of_orders": [{"order": "the ground state's order (spins opposed in all of the Cr–Cr pairs at 2.85 Å, all at 3.83 Å and none at 8.41 Å)", "energy_meV_per_magnetic_atom": -214}, {"order": "spins opposed in all of the Cr–Cr pairs at 2.85 Å, all at 3.83 Å and all at 8.41 Å", "energy_meV_per_magnetic_atom": -204}, {"order": "spins opposed in all of the Cr–Cr pairs at 2.85 Å, none at 3.83 Å and all at 8.41 Å", "energy_meV_per_magnetic_atom": -200}, {"order": "spins opposed in all of the Cr–Cr pairs at 2.85 Å, none at 3.83 Å and none at 8.41 Å", "energy_meV_per_magnetic_atom": -181}, {"order": "parallel spins", "energy_meV_per_magnetic_atom": 0}]}, "structure": {"cell": {"a": 2.813, "b": 3.876, "c": 8.376}, "sites": [["Cr", "1a", 0, 0, 0], ["Pd", "2q", 0, 0, 0.3244], ["Pd", "2t", 0.5, 0.5, 0.1595], ["Au", "1h", 0.5, 0.5, 0.5]], "relaxed_in": "r²SCAN", "starting_structure": "a calculated one from the Alexandria database"}, "ground_state": {"method": "r²SCAN", "program": "dft", "energy_above_hull_meV_per_atom": 22}, "notes_on_the_results": {"notes": ["By their coarse meshes of k-points, the list's energies can be several meV off.", "Spins are opposed in all of the Cr–Cr pairs at 2.81 Å and in all at 3.88 Å. The spins form alternating (110) layers, 2.3 Å apart.", "This is the lowest state found from ten collinear starts. The list's distances and energies, per Cr, are from rougher runs with fewer k-points, on the structure relaxed from parallel spins. With the two compared states relaxed and with the full k-points, this state lies 216 meV per Cr below parallel spins. The list leaves out further states, from −144 up."]}}